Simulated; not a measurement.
{"formula": "Bi2GeO5", "space_group": "Cmc2_1", "property": "effective masses", "method": {"name": "r²SCAN without spin–orbit coupling or phonons, as the bare bands' conductivity masses, averaged over each edge's carriers at 300 K", "program": "The DFT code and BoltzTraP2 26.3.1", "known_error": "Without spin–orbit coupling, masses in compounds of Tl, Pb, Bi, Po or At can be far off, and in our tests on two lead chalcogenides were about four times the measured ones or more."}, "notes": ["A carrier's mass is the harmonic mean over directions.", "The distance to the next band is the least at one k-point, among the states within 0.1 eV of the edge.", "Spin–orbit coupling on its heavy atoms can change the masses markedly.", "Coordinates of k are in the reciprocal axes of the conventional cell.", "The remaining notes are on the crystal's structure and ground state.", "With spin–orbit coupling a gap in r²SCAN is usually too narrow, so it needn't be nearer the real one than the gap without."], "caution": "The crystal's structure or ground state is in some doubt; see the notes after the results.", "structure": {"cell": {"a": 15.722, "b": 5.52, "c": 5.402}, "sites": [["Bi", "8b", 0.1684, 0.2194, 0], ["Ge", "4a", 0, 0.3138, 0.4577], ["O", "4a", 0, 0.4164, 0.7717], ["O", "8b", 0.0959, 0.1682, 0.4064], ["O", "8b", 0.2481, 0.0147, 0.7235]], "relaxed_in": "r²SCAN", "starting_structure": "a calculated one from the Materials Project"}, "values": {"electron_mass_mₑ": 0.56, "electron_masses_by_direction_mₑ": {"along c": 0.41, "along b": 0.44, "along a": 1.5}, "electron_density_of_states_mass_mₑ": 0.62, "effective_density_of_conduction_states_at_300_K_per_cm3": 1.2e+19, "conduction_bottom_at": "zone-boundary point k = (1, 0, 0)", "distance_to_the_next_conduction_band_eV": 1.1, "hole_mass_mₑ": 2.0, "hole_masses_by_direction_mₑ": {"along a": 0.89, "along c": 5.5, "along b": 5.9}, "hole_density_of_states_mass_mₑ": 2.8, "effective_density_of_valence_states_at_300_K_per_cm3": 1.2e+20, "valence_top_at": "Γ", "distance_to_the_next_valence_band_eV": 0.26}, "ground_state": {"method": "r²SCAN", "program": "dft", "energy_above_hull_meV_per_atom": 8, "magnetic_order": "none"}, "notes_on_the_results": {"notes": ["The remaining notes are on the crystal's structure and ground state.", "Learned potentials relaxed some other structures of this formula and put them higher, and DFT didn't calculate them, so one may still be lower.", "Without spin–orbit coupling, a wide gap in r²SCAN of an oxide of Bi is typically within about 10% of the measured edge of absorption."]}, "run_times": {"this_property": ["r²SCAN single point with band energies, 2 runs (16 atoms, 36 k-points): 17 s (bands at 42 k-points) and 32 s (bands at 50 k-points) on 4 vCPUs (AMD EPYC).", "r²SCAN single point with band energies, 4 runs (16 atoms, 36 k-points): from 38 s (bands at 269 k-points) to 48 s (bands at 320 k-points) on 16 vCPUs, summing to 2.8 min.", "BoltzTraP2, band interpolation and Boltzmann transport (16 atoms, 5 bands, 565 irreducible k-points): 19 s on 4 vCPUs (AMD EPYC).", "Together these used 49 vCPU-minutes."]}}